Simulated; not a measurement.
{"formula": "La3Ni2In3", "space_group": "C2/m", "property": "optical response and colour of a metal", "method": {"name": "r²SCAN", "program": "dft", "known_error": "In our tests on 21 metals, its reflectance near 633 nm missed the measured one by 4 percentage points in the median, but by 19 to 28 in copper, TiN and AuAl₂, and in an earlier test by 38 in VN."}, "notes": ["The spectrum is that of independent particles, without local fields or spin–orbit coupling. The free electrons' damping isn't calculated, but taken as 0.1 eV. The transitions between bands are smeared by 0.1 eV, and their lifetimes, which would smooth peaks and dips, are left out.", "A reflectance is a flat surface's at normal incidence, and the colour is that of its mirror reflection in daylight. They and ε are means over polarisations. The film is free-standing and has that mean ε, and the sunlight is AM1.5G. The sphere is far smaller than the wavelength, and a value for a range is a mean over photon energy.", "r²SCAN misplaces the f levels of La, so the transitions from or to them are unreliable.", "The lowest plasmon is taken as the first energy at which ε₁ rises through zero with an ε₂ under 2, or under 5 if that zero is sharp. The strongest peak of energy loss can lie far higher. Over 8 eV ε₁ often grazes zero, so the plasmon can be many eV wide, and another zero could have counted. Its energy hasn't been tested against measurement."], "structure": {"cell": {"a": 17.161, "b": 4.58, "c": 5.173, "beta": 100.49}, "sites": [["La", "2a", 0, 0, 0], ["La", "4i", 0.1645, 0, 0.5878], ["Ni", "4i", 0.2195, 0, 0.0979], ["In", "2d", 0, 0.5, 0.5], ["In", "4i", 0.3579, 0, 0.9293]], "relaxed_in": "r²SCAN", "starting_structure": "a calculated one from the Open Quantum Materials Database"}, "values": {"unscreened_plasma_energy_of_free_electrons_eV": 2.12, "least_unscreened_plasma_energy_over_polarisations_eV": 1.74, "polarisation_of_plasmon_and_onset": "in the direction in which the crystal conducts best", "lowest_plasmon_eV": 12.01, "interband_onset_eV": null, "reflectance_percent": {"450 nm": 53, "550 nm": 54, "633 nm": 55, "650 nm": 56}, "permittivity_at_633_nm": {"ε1": -1.6, "ε2": 21}, "interband_ε2": {"0.5 eV": 86, "0.75 eV": 41, "1 eV": 28, "1.25 eV": 26, "1.5 eV": 25, "2 eV": 20, "3 eV": 12, "5 eV": 6.6}, "plasmonic_quality_−ε1/ε2_at_633_nm": 0.08, "colour_CIELAB": {"L*": 79, "a*": 0, "b*": 1, "C*": 1}, "sunlight_absorbed_by_an_opaque_piece_percent": 43, "daylight_through_a_10_nm_film_percent": 24, "width_of_hyperbolic_range_eV": 0.0, "absorption_of_a_small_sphere_in_water_um2_per_um3": {"400 to 700 nm": 17, "700 to 1350 nm": 5.4}, "mean_interband_ε2_from_800_to_2500_nm": 37}, "ground_state": {"method": "r²SCAN", "program": "dft", "energy_above_hull_meV_per_atom": 23, "magnetic_order": "none"}, "notes_on_the_results": {"notes": ["The free electrons' plasma energy is 2.12 eV (2.3 at 23° from c, 2.3 along b and 1.7 at 34° from a). The plasmon is given for light polarised in the direction in which the crystal conducts best. That polarisation's ε₁ first rises through zero at 0.95 eV, but with an ε₂ of 31 that is too damped to count as a plasmon. The lowest zero that is sharp, or has little loss, is the plasmon at 12.01 eV.", "For light polarised in the direction in which the crystal conducts best, the ε₂ of the transitions between bands is already over 1 at 0.3 eV, the lowest energy that is looked at, so no onset is given. A clear window, in which it stays under 1 just above the plasmon, is looked for only where the plasmon lies under 5 eV.", "At 633 nm, by axis, ε is −5.5 + 22i at 31° from c, −0.11 + 16i along b and 0.70 + 24i at 41° from a. Depending on the polarisation, the reflectance runs from 50 to 59%, a contrast of 9 points.", "The absorption of a small sphere of it in water has no strong, clear peak between 0.5 and 5 eV, but rises to 79 μm² per μm³ by 5 eV. The sphere's plasmon needs ε₁ near −3.5 and a small ε₂.", "From 0.79 eV to 2.29 eV, ε₁ is negative for one polarisation and positive for another, and that is the widest of several such stretches. But to count as hyperbolic it has to be larger in size than ε₂ in both, and no such range is 0.05 eV wide. Within that stretch it comes nearest at 1.24 eV, where ε is −5.8 + 24i along b and 14 + 25i at 28° from c."]}, "run_times": {"this_property": ["r²SCAN single point with independent-particle optics (8 atoms, 336 k-points, 102 empty bands, k·p interpolation between the k-points): 94 min on 4 vCPUs (AMD EPYC)."]}}